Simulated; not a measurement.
{"formula": "Ba4Cu3Zn", "space_group": "Pmm2", "property": "electric field gradients and quadrupole couplings", "method": {"name": "r²SCAN", "program": "dft", "known_error": "In our tests on 74 crystals, 83 quadrupole couplings of various elements lay typically 10% from the measured ones, and within 25% four times in five, though small ones can be far off."}, "notes": ["The gradients are for atoms at rest. Vzz is the tensor's principal value of largest size. A coupling is the size of eQVzz/h, for the isotope's tabulated quadrupole moment Q (Stone, IAEA, INDC(NDS)-0833, 2021). A site's number counts its element's sites in the structure's order."], "caution": "Some of these results are doubtful; see the notes after them.", "structure": {"cell": {"a": 4.45, "b": 4.448, "c": 14.404}, "sites": [["Ba", "1a", 0, 0, 0], ["Ba", "1b", 0, 0.5, 0.4895], ["Ba", "1c", 0.5, 0, 0.7296], ["Ba", "1d", 0.5, 0.5, 0.2368], ["Cu", "1a", 0, 0, 0.3262], ["Cu", "1b", 0, 0.5, 0.8267], ["Cu", "1c", 0.5, 0, 0.4001], ["Zn", "1d", 0.5, 0.5, 0.9066]], "relaxed_in": "r²SCAN", "starting_structure": "a calculated one from the Alexandria database"}, "values": {"sites": {"Ba1": {"Vzz_1e21_V_per_m2": 1.35, "asymmetry": 0.97, "isotope": "137Ba", "quadrupole_coupling_size_MHz": 7.68, "highest_NQR_line_MHz": 4.41}, "Ba2": {"Vzz_1e21_V_per_m2": 2.53, "asymmetry": 0.8, "isotope": "137Ba", "quadrupole_coupling_size_MHz": 14.4, "highest_NQR_line_MHz": 7.96}, "Ba3": {"Vzz_1e21_V_per_m2": -1.1, "asymmetry": 0.52, "isotope": "137Ba", "quadrupole_coupling_size_MHz": 6.27, "highest_NQR_line_MHz": 3.27}, "Ba4": {"Vzz_1e21_V_per_m2": 2.13, "asymmetry": 0.73, "isotope": "137Ba", "quadrupole_coupling_size_MHz": 12.2, "highest_NQR_line_MHz": 6.59}, "Cu1": {"Vzz_1e21_V_per_m2": -4.03, "asymmetry": 0.88, "Vzz_axis": "along a", "isotope": "63Cu", "quadrupole_coupling_size_MHz": 21.4, "highest_NQR_line_MHz": 12.0}, "Cu2": {"Vzz_1e21_V_per_m2": 2.79, "asymmetry": 0.99, "isotope": "63Cu", "quadrupole_coupling_size_MHz": 14.8, "highest_NQR_line_MHz": 8.56}, "Cu3": {"Vzz_1e21_V_per_m2": -4.2, "asymmetry": 0.85, "Vzz_axis": "along a", "isotope": "63Cu", "quadrupole_coupling_size_MHz": 22.4, "highest_NQR_line_MHz": 12.4}, "Zn": {"Vzz_1e21_V_per_m2": 4.04, "asymmetry": 0.77, "isotope": "67Zn", "quadrupole_coupling_size_MHz": 11.9, "highest_NQR_line_MHz": 3.28}}}, "ground_state": {"method": "r²SCAN", "program": "dft", "energy_above_hull_meV_per_atom": 50, "magnetic_order": "none"}, "notes_on_the_results": {"notes": ["By Löwdin's projections, Cu1's d orbitals hold 9.79 electrons, and dxy + dx²−y² − (dxz + dyz)/2 − dz² is 0.00, with z along the axis of Vzz; Cu2's d orbitals hold 9.80 electrons, and dxy + dx²−y² − (dxz + dyz)/2 − dz² is −0.01, with z along the axis of Vzz; Cu3's d orbitals hold 9.79 electrons, and dxy + dx²−y² − (dxz + dyz)/2 − dz² is 0.00, with z along the axis of Vzz. These counts move charge from anions to cations, so they compare only between sites with like neighbours, and to about 0.03 electron. A positive imbalance makes Vzz more positive, but uneven p orbitals, which aren't counted, often outweigh it.", "At Ba1, Ba2, Ba3, Ba4 and Zn, a coarser mesh of k-points may change the gradient by up to a quarter, or by 0.04 × 10²¹ V/m² where it is small.", "Where the asymmetry is near 1, Vzz's sign and axis say little."]}, "run_times": {"this_property": ["r²SCAN single point with electric field gradients, 2 runs (8 atoms): 38 s (600 k-points) and 61 s (1,352 k-points) on 16 vCPUs (AMD EPYC).", "r²SCAN single point (8 atoms, 324 k-points): 89 s on 4 vCPUs (AMD EPYC).", "Together these used 32 vCPU-minutes."]}}